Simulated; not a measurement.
{"formula": "Ca2CuZn2P3", "space_group": "P6_3/mmc", "property": "effective masses", "method": {"name": "r²SCAN without spin–orbit coupling or phonons, as the bare bands' conductivity masses, averaged over each edge's carriers at 300 K", "program": "The DFT code and BoltzTraP2 26.3.1"}, "notes": ["A carrier's mass is the harmonic mean over directions.", "The distance to the next band is the least at one k-point, among the states within 0.1 eV of the edge.", "Spin–orbit coupling splits a degenerate valence top, and can make the holes' density-of-states mass lighter."], "caution": "Some of these results are doubtful; see the notes after them.", "values": {"electron_mass_mₑ": 0.54, "electron_masses_by_direction_mₑ": {"in the ab plane": 0.66, "along c": 0.39}, "electron_density_of_states_mass_mₑ": 1.4, "effective_density_of_conduction_states_at_300_K_per_cm3": 4.3e+19, "conduction_bottom_at": "M", "distance_to_the_next_conduction_band_eV": 0.0, "hole_mass_mₑ": 0.33, "hole_masses_by_direction_mₑ": {"in the ab plane": 0.23, "along c": 2.5}, "hole_density_of_states_mass_mₑ": 0.72, "effective_density_of_valence_states_at_300_K_per_cm3": 1.5e+19, "valence_top_at": "Γ", "distance_to_the_next_valence_band_eV": 0.0}, "structure": {"cell": {"a": 4.014, "c": 21.466}, "sites": [["Ca", "4e", 0, 0, 0.1586], ["Cu", "2c", "1/3", "2/3", 0.25], ["Zn", "4f", "1/3", "2/3", 0.5425], ["P", "2d", "1/3", "2/3", 0.75], ["P", "4f", "1/3", "2/3", 0.075]], "relaxed_in": "r²SCAN", "starting_structure": "a measured one from the Crystallography Open Database"}, "ground_state": {"method": "r²SCAN", "program": "dft", "energy_above_hull_meV_per_atom": 0, "magnetic_order": "none"}, "notes_on_the_results": {"notes": ["Two bands meet at the valence top.", "The gap of these bands, 0.43 eV, is well under HSE06's with spin–orbit coupling, 0.86, so a light band's mass is probably too light.", "The remaining notes are on the crystal's structure and ground state.", "In r²SCAN, a gap as narrow as this crystal's is often half the real one, or less."], "on_the_method": {"known_error": "These bands' gap is far from HSE06's, which our tests don't cover, and a light band's mass can then be off by a factor of two or more."}}, "run_times": {"this_property": ["r²SCAN single point with band energies (16 atoms, 128 k-points, bands at 28 k-points): 28 s on 4 vCPUs (Intel Xeon).", "r²SCAN single point with band energies, 5 runs (16 atoms, 128 k-points): from 15 s (bands at 246 k-points) to 45 s (bands at 320 k-points) on 16 vCPUs (AMD EPYC), summing to 2.7 min.", "BoltzTraP2, band interpolation and Boltzmann transport (16 atoms, 8 bands, 573 irreducible k-points): 16 s on 4 vCPUs (Intel Xeon).", "Together these used 46 vCPU-minutes."]}}